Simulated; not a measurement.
{"formula": "GaCrO3", "space_group": "C2/c", "property": "infrared spectrum", "method": {"name": "r²SCAN+U (U = 1 eV on Cr), from the harmonic vibrations at Γ and the Born charges, with those charges from Berry phases, and with the electronic permittivity in HSE06", "program": "dft", "known_error": "In our tests of r²SCAN on 200 measured infrared and Raman lines of 41 crystals, half of the frequencies were within 1.6% and nine in ten within 7%, soft ones worst, but no intensity was compared with a measurement; none of those tests was on a magnet."}, "notes": ["In our tests HSE06's electronic permittivity was 5% below the measured one in MnO, and 7 to 25% below PBEsol+U's in four oxides.", "By symmetry, the optical modes are 14Ag + 16Bg, seen in Raman spectra alone; and 13Au + 14Bu, seen in infrared spectra alone.", "Only a few kinds of bond are examined in naming a mode's motion, so it may also stretch others.", "The lines are at their harmonic, transverse frequencies. Stability away from Γ wasn't calculated. Intensities are areas, averaged over directions and for a mole of the formula as it's written. A relative one has the largest as 100, and is null where symmetry forbids the line. Brackets give the direction of the field that is absorbed. Only the main shares of the kinetic energy are given.", "The remaining notes are on the crystal's structure and ground state.", "In our tests on oxides, the gap in r²SCAN with a U missed measured ones by 0.5 eV on average, and was about as often too wide as too narrow.", "r²SCAN+U can choose the wrong magnetic order, or give one to a crystal that really has none."], "caution": "Some of these results are doubtful; see the notes after them.", "structure": {"cell": {"a": 9.476, "b": 8.717, "c": 5.172, "beta": 99.17}, "sites": [["Ga", "8f", 0.1884, 0.0956, 0.3023], ["Cr", "4e", 0, 0.4114, 0.25], ["Cr", "4e", 0, 0.765, 0.25], ["O", "8f", 0.1108, 0.4103, 0.6178], ["O", "8f", 0.1105, 0.2561, 0.1052], ["O", "8f", 0.1315, 0.0841, 0.6268]], "relaxed_in": "r²SCAN+U (U = 1 eV on Cr)", "starting_structure": "a calculated one from the Alexandria database"}, "values": {"infrared_active_lines": 27, "strongest_line_cm-1": 571, "its_intensity_km_per_mol": 640, "total_intensity_km_per_mol": 3418, "highest_polar_longitudinal_frequency_cm-1": 803, "lines": [{"frequency_cm-1": 115, "symmetry": "Bg", "relative_intensity": null, "raman_active": true, "kinetic_energy": "Ga 67%, O 17%, Cr 16%"}, {"frequency_cm-1": 135, "symmetry": "Ag", "relative_intensity": null, "raman_active": true, "kinetic_energy": "Ga 83%, O 17%"}, {"frequency_cm-1": 165, "symmetry": "Bu (⊥ b)", "relative_intensity": 3, "raman_active": false, "kinetic_energy": "Ga 58%, O 25%, Cr 17%"}, {"frequency_cm-1": 172, "symmetry": "Ag", "relative_intensity": null, "raman_active": true, "kinetic_energy": "Ga 64%, Cr 19%, O 17%"}, {"frequency_cm-1": 178, "symmetry": "Bg", "relative_intensity": null, "raman_active": true, "kinetic_energy": "Ga 58%, Cr 26%, O 15%"}, {"frequency_cm-1": 185, "symmetry": "Bg", "relative_intensity": null, "raman_active": true, "kinetic_energy": "Ga 39%, O 37%, Cr 24%"}, {"frequency_cm-1": 189, "symmetry": "Au (∥ b)", "relative_intensity": 0, "raman_active": false, "kinetic_energy": "Ga 79%"}, {"frequency_cm-1": 194, "symmetry": "Ag", "relative_intensity": null, "raman_active": true, "kinetic_energy": "Ga 59%, Cr 22%, O 19%"}, {"frequency_cm-1": 195, "symmetry": "Bu (⊥ b)", "relative_intensity": 2, "raman_active": false, "kinetic_energy": "Cr 44%, Ga 35%, O 20%"}, {"frequency_cm-1": 219, "symmetry": "Bu (⊥ b)", "relative_intensity": 19, "raman_active": false, "kinetic_energy": "O 68%, Ga 27%"}, {"frequency_cm-1": 219, "symmetry": "Bg", "relative_intensity": null, "raman_active": true, "kinetic_energy": "Cr 44%, O 40%, Ga 16%"}, {"frequency_cm-1": 244, "symmetry": "Au (∥ b)", "relative_intensity": 4, "raman_active": false, "kinetic_energy": "O 84%"}, {"frequency_cm-1": 246, "symmetry": "Bu (⊥ b)", "relative_intensity": 7, "raman_active": false, "kinetic_energy": "O 56%, Cr 27%, Ga 17%"}, {"frequency_cm-1": 265, "symmetry": "Bg", "relative_intensity": null, "raman_active": true, "kinetic_energy": "Cr 76%, O 16%"}, {"frequency_cm-1": 267, "symmetry": "Au (∥ b)", "relative_intensity": 0, "raman_active": false, "kinetic_energy": "Ga 59%, O 24%, Cr 17%"}, {"frequency_cm-1": 287, "symmetry": "Ag", "relative_intensity": null, "raman_active": true, "kinetic_energy": "O 82%"}, {"frequency_cm-1": 290, "symmetry": "Au (∥ b)", "relative_intensity": 2, "raman_active": false, "kinetic_energy": "Ga 62%, Cr 22%, O 15%"}, {"frequency_cm-1": 293, "symmetry": "Bg", "relative_intensity": null, "raman_active": true, "kinetic_energy": "O 42%, Ga 31%, Cr 27%"}, {"frequency_cm-1": 310, "symmetry": "Bg", "relative_intensity": null, "raman_active": true, "kinetic_energy": "O 58%, Ga 22%, Cr 20%"}, {"frequency_cm-1": 313, "symmetry": "Ag", "relative_intensity": null, "raman_active": true, "kinetic_energy": "Cr 52%, O 26%, Ga 23%"}, {"frequency_cm-1": 321, "symmetry": "Bu (⊥ b)", "relative_intensity": 4, "raman_active": false, "kinetic_energy": "Cr 58%, O 28%"}, {"frequency_cm-1": 339, "symmetry": "Au (∥ b)", "relative_intensity": 0, "raman_active": false, "kinetic_energy": "O 56%, Cr 36%"}, {"frequency_cm-1": 347, "symmetry": "Ag", "relative_intensity": null, "raman_active": true, "kinetic_energy": "Cr 63%, Ga 25%"}, {"frequency_cm-1": 368, "symmetry": "Bu (⊥ b)", "relative_intensity": 0, "raman_active": false, "kinetic_energy": "Cr 77%, Ga 16%"}, {"frequency_cm-1": 382, "symmetry": "Au (∥ b)", "relative_intensity": 2, "raman_active": false, "kinetic_energy": "O 48%, Cr 43%"}, {"frequency_cm-1": 385, "symmetry": "Bg", "relative_intensity": null, "raman_active": true, "kinetic_energy": "Cr 63%, O 26%", "motion": "stretches Cr–O"}, {"frequency_cm-1": 414, "symmetry": "Ag", "relative_intensity": null, "raman_active": true, "kinetic_energy": "O 86%"}, {"frequency_cm-1": 420, "symmetry": "Bu (⊥ b)", "relative_intensity": 2, "raman_active": false, "kinetic_energy": "Cr 42%, O 37%, Ga 21%"}, {"frequency_cm-1": 427, "symmetry": "Bg", "relative_intensity": null, "raman_active": true, "kinetic_energy": "Cr 48%, O 47%", "motion": "stretches Cr–O"}, {"frequency_cm-1": 437, "symmetry": "Bu (⊥ b)", "relative_intensity": 2, "raman_active": false, "kinetic_energy": "O 91%", "motion": "stretches Cr–O"}, {"frequency_cm-1": 445, "symmetry": "Bg", "relative_intensity": null, "raman_active": true, "kinetic_energy": "O 84%", "motion": "stretches Cr–O"}, {"frequency_cm-1": 448, "symmetry": "Ag", "relative_intensity": null, "raman_active": true, "kinetic_energy": "O 97%", "motion": "stretches Cr–O"}, {"frequency_cm-1": 459, "symmetry": "Bu (⊥ b)", "relative_intensity": 33, "raman_active": false, "kinetic_energy": "O 77%, Cr 22%", "motion": "stretches Cr–O"}, {"frequency_cm-1": 468, "symmetry": "Ag", "relative_intensity": null, "raman_active": true, "kinetic_energy": "O 86%", "motion": "stretches Cr–O"}, {"frequency_cm-1": 480, "symmetry": "Au (∥ b)", "relative_intensity": 79, "raman_active": false, "kinetic_energy": "O 81%, Cr 18%", "motion": "stretches Cr–O"}, {"frequency_cm-1": 483, "symmetry": "Bg", "relative_intensity": null, "raman_active": true, "kinetic_energy": "O 74%, Cr 20%", "motion": "stretches Cr–O"}, {"frequency_cm-1": 489, "symmetry": "Au (∥ b)", "relative_intensity": 43, "raman_active": false, "kinetic_energy": "O 83%", "motion": "stretches Cr–O"}, {"frequency_cm-1": 508, "symmetry": "Bu (⊥ b)", "relative_intensity": 92, "raman_active": false, "kinetic_energy": "O 77%, Cr 22%", "motion": "stretches Cr–O"}, {"frequency_cm-1": 522, "symmetry": "Bg", "relative_intensity": null, "raman_active": true, "kinetic_energy": "O 76%, Cr 20%", "motion": "stretches Cr–O"}, {"frequency_cm-1": 554, "symmetry": "Ag", "relative_intensity": null, "raman_active": true, "kinetic_energy": "O 85%", "motion": "stretches Cr–O"}, {"frequency_cm-1": 562, "symmetry": "Au (∥ b)", "relative_intensity": 7, "raman_active": false, "kinetic_energy": "O 98%", "motion": "stretches Cr–O"}, {"frequency_cm-1": 571, "symmetry": "Bu (⊥ b)", "relative_intensity": 100, "raman_active": false, "kinetic_energy": "O 84%", "motion": "stretches Cr–O and Ga–O"}, {"frequency_cm-1": 598, "symmetry": "Bg", "relative_intensity": null, "raman_active": true, "kinetic_energy": "O 88%", "motion": "stretches Ga–O and Cr–O"}, {"frequency_cm-1": 615, "symmetry": "Ag", "relative_intensity": null, "raman_active": true, "kinetic_energy": "O 94%", "motion": "stretches Cr–O and Ga–O"}, {"frequency_cm-1": 617, "symmetry": "Au (∥ b)", "relative_intensity": 15, "raman_active": false, "kinetic_energy": "O 94%", "motion": "stretches Ga–O and Cr–O"}, {"frequency_cm-1": 627, "symmetry": "Bg", "relative_intensity": null, "raman_active": true, "kinetic_energy": "O 93%", "motion": "stretches Ga–O and Cr–O"}, {"frequency_cm-1": 638, "symmetry": "Bu (⊥ b)", "relative_intensity": 66, "raman_active": false, "kinetic_energy": "O 87%", "motion": "stretches Ga–O"}, {"frequency_cm-1": 655, "symmetry": "Ag", "relative_intensity": null, "raman_active": true, "kinetic_energy": "O 91%", "motion": "stretches Ga–O"}, {"frequency_cm-1": 661, "symmetry": "Bu (⊥ b)", "relative_intensity": 6, "raman_active": false, "kinetic_energy": "O 91%", "motion": "stretches Ga–O"}, {"frequency_cm-1": 666, "symmetry": "Ag", "relative_intensity": null, "raman_active": true, "kinetic_energy": "O 92%", "motion": "stretches Ga–O"}, {"frequency_cm-1": 670, "symmetry": "Au (∥ b)", "relative_intensity": 2, "raman_active": false, "kinetic_energy": "O 92%", "motion": "stretches Cr–O and Ga–O"}, {"frequency_cm-1": 689, "symmetry": "Bg", "relative_intensity": null, "raman_active": true, "kinetic_energy": "O 90%", "motion": "stretches Ga–O"}, {"frequency_cm-1": 705, "symmetry": "Au (∥ b)", "relative_intensity": 14, "raman_active": false, "kinetic_energy": "O 95%", "motion": "stretches Ga–O"}, {"frequency_cm-1": 726, "symmetry": "Bg", "relative_intensity": null, "raman_active": true, "kinetic_energy": "O 96%", "motion": "stretches Ga–O"}, {"frequency_cm-1": 729, "symmetry": "Bu (⊥ b)", "relative_intensity": 11, "raman_active": false, "kinetic_energy": "O 95%", "motion": "stretches Ga–O and Cr–O"}, {"frequency_cm-1": 735, "symmetry": "Au (∥ b)", "relative_intensity": 20, "raman_active": false, "kinetic_energy": "O 94%", "motion": "stretches Ga–O"}, {"frequency_cm-1": 758, "symmetry": "Ag", "relative_intensity": null, "raman_active": true, "kinetic_energy": "O 95%", "motion": "stretches Ga–O and Cr–O"}]}, "ground_state": {"method": "r²SCAN+U", "program": "dft", "energy_above_hull_meV_per_atom": 1, "magnetic_order": "antiferromagnetic"}, "notes_on_the_results": {"notes": ["The second strongest line, at 508 cm⁻¹, is 92% as strong as the strongest, so a small error could make them change places.", "The Born charges, as means over directions and each element's atoms, are 3.06 for Ga, 3.11 for Cr and −2.06 for O. A line's dipole needn't follow from the mean Born charges, since their principal values run from 2.14 to 3.71 for Cr and from −2.70 to −1.11 for O."]}, "run_times": {"this_property": ["r²SCAN+U finite-difference Γ-point phonons with their ground state (20 atoms, 48 k-points, spin-polarised): 8.0 min on 16 vCPUs (AMD EPYC).", "r²SCAN+U single point with Berry-phase polarisation, 31 runs (20 atoms, 80 k-points, spin-polarised): 16 to 29 s each on 16 vCPUs (AMD EPYC), summing to 11 min.", "HSE06 single point (20 atoms, 12 k-points, spin-polarised): 27 s on 16 vCPUs (AMD EPYC).", "HSE06 DFPT permittivity and Born charges with their ground state (20 atoms, 12 k-points, further k-points of its own for the field's response, spin-polarised): 3.8 min on 16 vCPUs (AMD EPYC).", "Together these used 6.1 vCPU-hours."]}}